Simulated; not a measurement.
{"formula": "MgCd3Te4", "space_group": "P-43m", "property": "phonon spectrum", "method": {"name": "harmonic phonons by finite displacements in r²SCAN+rVV10", "program": "The DFT code for the forces and phonopy 4.13 for the interpolation, with our own scripts for the force constants and sums", "known_error": "In our tests of r²SCAN on insulators without moments, the highest optical frequency at Γ, without any longitudinal shift, was typically 1.3% from the measured one (91 crystals) and the entropy at 298 K 1.2% (62), with nine in ten within about 6 and 4%, but one soft polar mode was 30% too low."}, "notes": ["The force constants are from frozen waves at 4 distinct wavevectors, on a superlattice that is at least 12 Å across.", "The LO–TO splitting is from Born charges and ε∞ found by perturbation theory with r²SCAN.", "The optical frequencies at Γ are without the shift of the longitudinal modes.", "The sums over the modes are given whether or not the crystal survives to each temperature, and leave out anharmonicity and thermal expansion.", "An instability between the calculated wavevectors could be missed, as could a weak one to a uniform strain.", "The Debye temperature is that of a Debye spectrum with the same mean frequency, and can lie far from the usual one, which rests on the sound waves.", "The dispersion's lines are in the reciprocal axes of the conventional cell, and run from Γ up to the wave that doubles the primitive cell. A point with * is interpolated, which is least sure for the lowest branches, and can make a real mode imaginary. At ζ = 0 the longitudinal modes have their shift for that direction.", "The values leave out spin–orbit coupling.", "The remaining notes are on the crystal's structure and ground state.", "The gap in r²SCAN+rVV10 is typically 20 to 30% too narrow, by our tests.", "With spin–orbit coupling a gap in r²SCAN+rVV10 is usually too narrow, so it needn't be nearer the real one than the gap without."], "values": {"has_imaginary_modes": false, "highest_frequency_cm-1": 263, "optical_frequencies_at_gamma_cm-1": [33, 33, 33, 42, 42, 42, 127, 129, 129, 136, 136, 136, 142, 142, 142, 148, 148, 148, 252, 252, 252], "highest_longitudinal_frequency_at_gamma_cm-1": 263, "frequencies_at_zone_boundary_cm-1": {"R": [26, 26, 26, 28, 28, 33, 33, 33, 105, 115, 115, 115, 142, 142, 143, 144, 144, 144, 146, 146, 146, 254, 254, 254], "M": [31, 33, 36, 36, 48, 50, 50, 61, 89, 101, 101, 102, 141, 141, 141, 143, 143, 143, 153, 154, 154, 248, 248, 256], "X": [32, 32, 36, 36, 43, 52, 56, 56, 72, 87, 120, 122, 128, 128, 142, 142, 147, 147, 154, 154, 159, 246, 246, 263]}, "dispersion_cm-1": {"(ζ, 0, 0)": {"ζ = 0": [0, 0, 0, 33, 33, 33, 42, 42, 42, 127, 129, 129, 136, 136, 137, 142, 142, 148, 148, 148, 159, 252, 252, 263], "ζ = 1/8*": [11, 11, 20, 34, 34, 35, 44, 44, 44, 122, 126, 128, 135, 135, 142, 142, 142, 148, 148, 149, 159, 251, 251, 263], "ζ = 1/4*": [21, 21, 36, 36, 38, 39, 49, 49, 50, 110, 124, 125, 132, 132, 142, 142, 147, 147, 148, 152, 159, 249, 249, 263], "ζ = 3/8*": [29, 29, 37, 37, 42, 50, 54, 54, 61, 97, 121, 123, 130, 130, 142, 142, 147, 147, 152, 154, 159, 247, 247, 263], "ζ = 1/2": [32, 32, 36, 36, 43, 52, 56, 56, 72, 87, 120, 122, 128, 128, 142, 142, 147, 147, 154, 154, 159, 246, 246, 263]}, "(ζ, ζ, 0)": {"ζ = 0": [0, 0, 0, 33, 33, 33, 42, 42, 42, 127, 129, 129, 136, 136, 137, 142, 142, 148, 148, 148, 159, 252, 252, 263], "ζ = 1/8*": [12, 18, 29, 35, 36, 36, 43, 45, 48, 121, 121, 126, 134, 139, 140, 142, 143, 148, 148, 150, 159, 250, 251, 262], "ζ = 1/4*": [22, 34, 37, 40, 42, 44, 49, 52, 61, 108, 109, 120, 133, 141, 141, 143, 144, 146, 151, 152, 157, 250, 250, 258], "ζ = 3/8*": [28, 36, 40, 40, 45, 48, 51, 59, 79, 99, 102, 112, 137, 141, 141, 143, 145, 145, 153, 153, 155, 249, 250, 255], "ζ = 1/2": [31, 33, 36, 36, 48, 50, 50, 61, 89, 101, 101, 102, 141, 141, 141, 143, 143, 143, 153, 154, 154, 248, 248, 256]}, "(ζ, ζ, ζ)": {"ζ = 0": [0, 0, 0, 33, 33, 33, 42, 42, 42, 127, 129, 129, 136, 136, 137, 142, 142, 148, 148, 148, 159, 252, 252, 263], "ζ = 1/8*": [16, 16, 35, 37, 37, 38, 45, 45, 51, 119, 120, 120, 138, 139, 139, 142, 142, 147, 150, 150, 159, 251, 251, 261], "ζ = 1/4*": [26, 26, 35, 40, 40, 47, 47, 54, 77, 107, 110, 110, 140, 141, 141, 142, 142, 146, 152, 152, 156, 250, 250, 257], "ζ = 3/8*": [28, 28, 31, 35, 35, 38, 38, 44, 99, 109, 111, 111, 142, 142, 142, 143, 143, 144, 149, 149, 150, 252, 252, 254], "ζ = 1/2": [26, 26, 26, 28, 28, 33, 33, 33, 105, 115, 115, 115, 142, 142, 143, 144, 144, 144, 146, 146, 146, 254, 254, 254]}}, "density_of_states": {"bin_width_cm-1": 20, "percent_of_modes": [0, 17, 16, 2, 3, 10, 7, 31, 0, 0, 0, 0, 12, 1]}, "mean_frequency_cm-1": 116, "mean_frequency_by_element_cm-1": {"Mg": 229, "Cd": 95, "Te": 104}, "debye_temperature_of_the_mean_frequency_K": 223, "widest_gap_cm-1": 87, "branch_groups": [{"branches": 21, "range_cm-1": [0, 159], "kinetic_energy_percent": {"Te": 55, "Cd": 43}}, {"branches": 3, "range_cm-1": [246, 263], "kinetic_energy_percent": {"Mg": 88, "Te": 12}}], "zero_point_energy_meV_per_atom": 21.6, "vibrational_free_energy_meV_per_atom": {"50 K": 20, "100 K": 12, "200 K": -18, "298 K": -60, "600 K": -231, "1000 K": -517}, "vibrational_entropy_J_per_K_mol_atoms": {"50 K": 9.7, "100 K": 20.8, "200 K": 35.7, "298 K": 45.1, "600 K": 62.2, "1000 K": 74.9}, "isochoric_heat_capacity_J_per_K_mol_atoms": {"50 K": 12.3, "100 K": 19.3, "200 K": 23.2, "298 K": 24.1, "600 K": 24.7, "1000 K": 24.9}, "isochoric_specific_heat_at_298_K_J_per_g_K": 0.221, "mean_on_site_force_constant_N_per_m": {"Mg": 81, "Cd": 76, "Te": 103}, "rms_displacement_along_one_axis_at_298_K_Å": {"Mg": 0.145, "Cd": 0.154, "Te": 0.132}, "rms_displacement_along_one_axis_at_0_K_Å": {"Mg": 0.064, "Cd": 0.049, "Te": 0.043}}, "structure": {"cell": {"a": 6.496}, "sites": [["Mg", "1a", 0, 0, 0], ["Cd", "3c", 0, 0.5, 0.5], ["Te", "4e", 0.2472, 0.2472, 0.2472]], "relaxed_in": "r²SCAN+rVV10", "starting_structure": "an ordered model of a disordered alloy, made by putting other elements into a structure from the Materials Project or the Crystallography Open Database and relaxing it with the learned potential PET-OMat"}, "ground_state": {"method": "r²SCAN+rVV10", "program": "dft", "energy_above_hull_meV_per_atom": 2, "magnetic_order": "none"}, "notes_on_the_results": {"notes": ["The zone's boundary is listed only where a wave doubles the cell. The softest mode there has 52% of its kinetic energy on Cd and 48% on Te. Cd moves furthest."]}, "run_times": {"this_property": ["r²SCAN+rVV10 single point (8 atoms, 128 k-points): 15 s on 4 vCPUs (AMD EPYC).", "r²SCAN+rVV10 single point, 14 runs: from 9 s (8 atoms, 128 k-points) to 28 s (16 atoms, 64 k-points) on 16 vCPUs (AMD EPYC), summing to 4.7 min.", "r²SCAN DFPT permittivity and Born charges with their ground state (8 atoms, 54 k-points, further k-points of its own for the field's response): 72 s on 4 vCPUs (AMD EPYC).", "phonopy, phonon spectrum and thermal properties from given force constants (8 atoms): 2 s on 4 vCPUs (AMD EPYC).", "phonopy, phonon density of states from given force constants (8 atoms): 2 s on 4 vCPUs (Intel Xeon).", "phonopy, phonon dispersion from given force constants (8 atoms): 1 s on 4 vCPUs (Intel Xeon).", "Together these used 82 vCPU-minutes."]}}